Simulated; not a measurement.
{"formula": "ZrIn3", "space_group": "I4/mmm", "property": "dilute substitutional solute", "of": {"solute": "Al"}, "method": {"name": "r²SCAN supercell, relaxed in a fixed cell and corrected for its strain", "program": "our DFT code", "known_error": "In pure non-magnetic metals, plain r²SCAN missed 22 measured heats of solution by 0.13 eV on average and up to 0.5, 32 changes of volume by 0.6 Å³ and up to 3.8, with transition metals' the worst, and 18 bindings with a vacancy by 0.07 eV and up to 0.2, and all three heats at saturation were 0.3 to 0.7 eV too high; no compound was checked."}, "notes": ["One atom of Al took the place of one of In or Zr in a supercell of 48 atoms that repeats every 10.3 Å, and the atoms were relaxed in the fixed cell. Each of three unlike sites was calculated.", "An element's sites are numbered in the order in which the structure lists them."], "caution": "The crystal's structure or ground state is in some doubt; see the notes after the results.", "structure": {"cell": {"a": 4.255, "c": 9.888}, "sites": [["Zr", "2a", 0, 0, 0], ["In", "2b", 0, 0, 0.5], ["In", "4d", 0, 0.5, 0.25]], "relaxed_in": "r²SCAN", "starting_structure": "a calculated one from the Materials Project"}, "values": {"replaces": "In", "site": ["In", "2b", 0, 0, 0.5], "heat_of_solution_from_its_element_eV": -0.14, "chemical_potential_of_the_replaced_atom_for_that_heat_from_its_element_eV": -0.13, "heat_of_solution_at_saturation_eV": 0.27, "change_of_volume_Å3_per_solute_atom": -6.8}, "ground_state": {"method": "r²SCAN", "program": "our DFT code", "energy_above_hull_meV_per_atom": 0, "magnetic_order": "none"}, "repeats": [{"of": "a solute", "report": ["Al as a solute, by VASP in r²SCAN, with the atoms where our DFT code left them, and our DFT code's values in brackets: its heat of solution is −0.14 eV (−0.14), its heat at saturation is 0.27 eV (0.27) and it changes the volume by −6.9 Å³ (−6.8).", "Only the sites that gave those values were repeated. The repeat keeps the first calculation's atoms and supercell, so it doesn't show whether a lower form was missed, or test the supercell's size. It takes the first calculation's corrections for finer k-points and for the cell's swelling, its bulk modulus, and its chemical potentials as counted from the elements."], "run_times": {"this_calculation": ["Our DFT code, r²SCAN single point (4 atoms, 216 k-points): 10 s on 4 vCPUs (AMD EPYC)."]}}], "notes_on_the_results": {"notes": ["Its heat of solution on In1 is −0.14 eV, counted from fcc Al (space group Fm-3m), so dissolving it gives off heat. That is for the growth of the host that favours the solute most, with a chemical potential, counted from the element at 0 K, of −0.13 eV for In, in equilibrium with solid Zr₂In₅ (structure by analogy). The heat would be −0.08 eV on In2 and 1.59 eV on Zr, in the growth that favours each. So those differences needn't be site preferences. The Al prefers the site of In1 to that of Zr by 1.94 eV where the host is grown poorest in In, and the site of In1 to that of Zr by 1.66 eV where it is poorest in Zr. At saturation the heat on In1 is 0.27 eV, with chemical potentials, counted from the elements at 0 K, of −0.34 eV for Al and −0.07 eV for In, in equilibrium with solid ZrIn₆ from our own calculations and solid ZrAl₂ from the Materials Project. That heat depends on how stable solid ZrIn₆ really is, for which only a predicted structure was used. The higher the heat at saturation, the less dissolves.", "With the Al on In1, relaxing moves the nearest atoms: 4 Zr by 0.07 Å inwards; 8 In by 0.03 Å inwards. The Al stays on the site, and as nearest neighbours has 4 Zr at 2.94 Å and 8 In at 3.24 Å. By the cell's stress and the host's bulk modulus, each atom of Al would shrink the crystal by 6.8 Å³, or 31% of a mean atom's volume. This state has no moments, and no run started with one on the solute.", "On In2 the Al would change the volume by −6.2 Å³, and has 8 In at 2.93 to 3.24 Å and 4 Zr at 3.23 Å. On Zr it would change the volume by +6.0 Å³, and has 12 In at 2.99 to 3.31 Å.", "No site between the atoms was calculated. Each cell was relaxed again after the Al had been pushed 0.3 Å off its place, so that no symmetry could hold it. That gained no more than 0.02 eV. A lower form may still have been missed. Zero-point motion and the entropy of vibrations are left out.", "The remaining notes are on the crystal's structure and ground state.", "Only estimates put some other structures of this formula higher, so one may still be lower. They rest partly on a stored DFT result in ABINIT's r²SCAN, shifted by a fit to the scale of our DFT code's r²SCAN, and partly on a structure that a learned potential relaxed, and DFT didn't."]}, "run_times": {"this_property": ["Our DFT code, r²SCAN single point, 9 runs: from 19 s (4 atoms, 1,800 k-points) to 3.4 min (48 atoms, 150 k-points) on 16 vCPUs (AMD EPYC), summing to 12 min.", "Our DFT code, r²SCAN relaxation in a fixed cell, 9 runs (48 atoms, 18 k-points): from 32 s (4 steps) to 63 s (6 steps) on 16 vCPUs (AMD EPYC), summing to 6.6 min.", "Its runs, timed or not, include those on the perfect crystal, but not any shared ones behind its elements' energies and its competing phases."]}}